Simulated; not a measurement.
{"formula": "YAgMo2O8", "space_group": "P-1", "property": "spin–orbit splittings at the band edges", "method": {"name": "r²SCAN with spin–orbit coupling", "program": "dft", "known_error": "In our tests on 11 semiconductors with no atom heavier than tellurium, r²SCAN's split-off energies were typically 5% under the measured ones (in Carrier and Wei, arXiv:cond-mat/0403409), while its gaps are usually too narrow, and its spin splittings have had only one test against measurement (Sakano et al., arXiv:1205.3005)."}, "notes": ["The bands, and so the gap, were made self-consistent with spin–orbit coupling, with no atom moved.", "The crystal has an inversion, which with time reversal keeps every level twofold, so no band's spins are split.", "Coordinates of k are in the reciprocal axes of the conventional cell.", "The remaining notes are on the crystal's structure and ground state.", "r²SCAN puts Cu's and Ag's filled d levels too high, so such a compound's gap is typically 0.8 to 1.5 eV too narrow, and can close."], "structure": {"cell": {"a": 5.415, "b": 5.722, "c": 6.156, "alpha": 114.01, "beta": 109.6, "gamma": 96.21}, "sites": [["Ag", "1a", 0, 0, 0], ["Y", "1e", 0.5, 0.5, 0], ["Mo", "2i", 0.2521, 0.7243, 0.5357], ["O", "2i", 0.1186, 0.5081, 0.7017], ["O", "2i", 0.2246, 0.037, 0.7264], ["O", "2i", 0.3056, 0.7393, 0.2739], ["O", "2i", 0.4245, 0.2885, 0.2605]], "relaxed_in": "r²SCAN", "starting_structure": "a calculated one from the Alexandria database"}, "values": {"r²SCAN_gap_without_the_coupling_eV": 2.05, "r²SCAN_gap_with_the_coupling_eV": 2.02, "valence_top_at": "zone-boundary point k = (0.5, 0, 0)", "conduction_bottom_at": "zone-boundary point k = (0, 0.5, 0)", "valence_spin_splitting_meV": 0, "valence_spin_splitting_coefficient_α_eV_Å": 0, "conduction_spin_splitting_meV": 0, "conduction_spin_splitting_coefficient_α_eV_Å": 0}, "ground_state": {"method": "r²SCAN", "program": "dft", "energy_above_hull_meV_per_atom": 37, "magnetic_order": "none"}, "notes_on_the_results": {"notes": ["Without the coupling, neither edge is a threefold level that lies clear of the other bands, so no split-off energy is given.", "The remaining notes are on the crystal's structure and ground state.", "The crystal lies 37 meV per atom above another structure of this formula, one built by analogy with a form of YAgW₂O₈, in space group C2/m."]}, "run_times": {"this_property": ["r²SCAN+SOC single point with band energies (12 atoms, 64 k-points, with a search for the band edges over many further k-points): 14 s on 16 vCPUs (AMD EPYC)."]}}